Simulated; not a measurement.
{"formula": "MnFeAl2", "space_group": "P4/mmm", "property": "Bader charges", "method": {"name": "r²SCAN, with Bader's analysis of the density", "program": "our DFT code", "known_error": "In our tests on over 100 crystals, our DFT code's and VASP's mean charges of an element differed by 0.01 e in the median, and by about 0.3 e at most, in perchlorates, where our DFT code's match a calculation with all the electrons."}, "notes": ["A Bader charge is not an oxidation state: in a salt it's usually smaller, and in an alloy it also counts how the atoms share the space.", "Our own script averages the atoms' charges, and gives any maximum of the density on a bond between two like atoms of a non-metal or metalloid to those atoms.", "Electrons between the atoms, as in an electride, count as an atom's unless the density has a maximum there.", "The remaining notes are on the crystal's structure and ground state.", "r²SCAN can give a metal moments that are too large, or that the real one lacks, and can choose the wrong order."], "values": {"mean_charges_e": {"Mn": -0.42, "Fe": -0.9, "Al": 0.66}, "mean_basin_volumes_Å3": {"Mn": 15.0, "Fe": 16.3, "Al": 11.1}}, "structure": {"cell": {"a": 3.812, "c": 3.677}, "sites": [["Mn", "1a", 0, 0, 0], ["Fe", "1c", 0.5, 0.5, 0], ["Al", "2e", 0, 0.5, 0.5]], "relaxed_in": "r²SCAN", "starting_structure": "a calculated one from the Alexandria database"}, "ground_state": {"method": "r²SCAN", "program": "our DFT code", "energy_above_hull_meV_per_atom": 0, "magnetic_order": "antiferromagnetic"}, "run_times": {"this_property": ["Our DFT code, r²SCAN single point with Bader charges (8 atoms, 810 k-points, spin-polarised): 29 s on 4 vCPUs (AMD EPYC)."]}}